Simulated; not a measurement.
{"step": "MoH* + H* → Mo* + H2*", "face": "tetragonal MoSi₂(112)", "about": "Part of a network of reactions for the thermal atomic layer deposition of MoSi2 on itself. The slab was cut from the crystal at rev-vdW-DF2's lattice (a = 3.215, c = 7.867 Å), and is 8.3 Å thick, with its lowest 57% of atoms held and Si outermost. In rev-vdW-DF2 it had the lowest surface energy of 19 endings of 9 low-index faces that aren't polar, each in its smallest cell, at chemical potentials midway between those of the film's equilibria with its two neighbouring solids. In rev-vdW-DF2's tests of this slab with Cl, CO and an adatom, a finer k-mesh than the energies' moved an energy of adsorption by up to 0.02 eV (1.8%), a wider cell (where the site was the same) by 0.03 eV (2.3%), and more held layers by 0.09 eV (7.4%), where the percentages are of those energies' mean size. Its outer atoms shift off their symmetric places, in patterns that lie within 0.02 eV a cell of one another. The film is taken to be this form of the crystal, though it may grow in another, or be amorphous.", "method": "Plane-wave PAW DFT in our DFT code. rev-vdW-DF2 made the structures and vibrations, from starts that learned potentials proposed, and r²SCAN+rVV10, optB88-vdW and RPBE are single points on those structures. optB88-vdW is close kin to rev-vdW-DF2, so their agreement shows little, and RPBE has no dispersion, so it binds large fragments too weakly. A star marks what is adsorbed. Each fragment is alone in its cell on a clean face, where a film that grows is crowded and rough. Energies are electronic, with no zero-point energy unless they say so. The slab is Mo24Si60, with its lowest 48 atoms held, in a cell of 1.24 nm² by 25 Å, with a dipole correction. Its k-mesh is 2×2 shifted for structures and 3×3 for energies, which are extrapolated from a Gaussian smearing of 0.2 eV. Each energy had a search for lower electronic states. rev-vdW-DF2's also tested for a magnet, and the other methods have spin only where it found one. Wavenumbers are with the slab held still, so by the reduced mass the stretch of a bond to one of its atoms is too low, by up to about half where that atom is much the lighter. Reactants and products are each at their lowest found, and apart, from runs that aren't among those timed here. For a metal complex that any cycle doses, a whole silane, H2, O2, O3 and N2O, that is only among the forms in which it lands from the gas. Atoms count as bonded within 1.22 times the sum of their covalent radii plus 0.1 Å, and hollows of different stacking aren't told apart.", "search": "The learned potential PET-MAD began 18 scans and 40 guesses with the bonds half made, and refined the lowest, which it also tried at 24 other places. Another learned potential climbed from 32 copies of the lowest tops. DFT tried 4 of the lowest paths, and a lower one may exist. Moves between sites and conformers are taken to be faster than the step. One calculator jumped between all these structures, which is the likely cause of any warning on its trajectory's energy.", "known_errors": ["Against 15 barriers of small molecules on Ru, Rh, Ir and NiAl, derived from measurements (three are those of functionals that match molecular beams, one of them RPBE), the mean absolute error was 0.41 eV (46% of the mean size) in rev-vdW-DF2, 0.50 (55%) in r²SCAN+rVV10, 0.35 (39%) in optB88-vdW and 0.16 (18%) in RPBE. On average rev-vdW-DF2 put the 7 from the gas 0.56 eV (77%) too low, the 5 splittings on the surface 0.29 eV (31%) too low and the 3 recombinations 0.28 eV (22%) too high. In rev-vdW-DF2, 29 differences between them of over 0.2 eV (0.87 on average) were 58% off, and 86% had the right sign. So rev-vdW-DF2 missed our pass mark (0.2 eV and 25%, with differences under 50% off and 85% right in sign). RPBE met it. Trends between faces are barely tested. No measured case had a halogen, a precursor or a large ligand, or was on Mo or a silicide.", "In all 26 whole reactions that were checked against tabulated enthalpies (of metal halides, carbonyls and RuO₄), all four methods put the way from the gaseous precursor to the film too far uphill, by a mean 1.6 to 1.9 eV a molecule (47% to 57% of the mean size). Their spread doesn't show this error, and how it's shared among the steps is unknown.", "A random 162 steps were searched again on PET-MAD alone, about three times as hard and from another seed. In rev-vdW-DF2 its top was over 0.1 eV lower (about 14% of a typical barrier) in 24, and that much higher in 11. Only 10 of the lower ones were converged saddles that lead to the products, and those were at most 0.5 eV lower.", "As a test of the program alone, VASP made r²SCAN+rVV10 single points on the same structures for 1099 steps of smaller fragments without spin. Its barriers differed from our DFT code's by a mean 0.004 eV (0.6% of their mean size), and by at most 0.03."], "outcome": "On the lowest proposed path DFT couldn't converge this step's saddle, so the barrier is only an estimate, which may be too high or too low. The top is no stationary point: DFT relaxed it with its reacting coordinates held where PET-MAD's path was highest, and with springs on any other bond within the adsorbate that was about to part. ", "reaction_energy_eV": {"rev-vdW-DF2": 0.88, "r²SCAN+rVV10": 1.12, "optB88-vdW": 0.85, "RPBE": 0.8, "range": "0.32 eV, 35% of their mean size (0.27 eV without RPBE)", "signs": "agree"}, "in_rev-vdW-DF2": {"apart": {"MoH*": "Mo to 2 Mo and 5 Si; H to 1 Si", "H*": "H to 1 Si", "Mo*": "Mo to 2 Mo and 5 Si", "H2*": "no bond to the slab"}, "at_the_top": {"bonds_to_the_slab_Å": {"Mo1–Si(s)": [2.46, 2.47, 2.48, 2.49, 2.51], "Mo1–Mo(s)": [3.19, 3.21]}, "own_bonds_Å": {"H2–H3": 0.75}, "bader_charge_e": 0.04, "bader_charges_e": {"Mo1": 0.06, "H2": -0.01, "H3": -0.01}, "work_function_eV": {"clean": 4.58, "with_it": 4.38}, "d_band_centre_of_the_bonded_atoms_when_clean_eV": -0.28, "largest_move_of_a_slab_atom_Å": 0.31, "wavenumbers_cm-1": "309i 299i 114 156 160 178 200 209 4292", "structure_Å": "Mo1 0.00 0.00 0.70; H2 -2.65 2.76 2.28; H3 -3.19 3.20 2.54; Si(s) 0.06 0.04 -1.77; Mo(s) 2.51 -0.75 -1.16; Mo(s) -0.73 2.49 -1.16; Si(s) -1.54 -1.57 -0.50; Si(s) 1.62 1.59 -0.31; Si(s) 0.86 -2.25 0.10; Si(s) -2.23 0.83 0.08"}}, "run_times": ["a search for a fragment's poses with the learned potential PET-MAD (86 atoms): 292 s on 16 vCPUs (Intel Xeon).", "a search for a step's saddles with the learned potential PET-MAD (87 atoms): 1,989 s on 16 vCPUs (AMD EPYC).", "rev-vdW-DF2 search for a saddle and its ends in our DFT code, with the learned potential PET-MAD choosing the steps, 2 runs (87 atoms): 652 to 7,874 s each on 16 vCPUs (Intel Xeon).", "rev-vdW-DF2 relaxation of a slab in our DFT code (84 atoms): 23 s on 16 vCPUs (AMD EPYC).", "rev-vdW-DF2 single point on a slab in our DFT code, with a search for lower electronic states, 3 runs (84 to 87 atoms): 16 to 188 s each on 16 vCPUs (AMD EPYC).", "r²SCAN+rVV10 single point on a slab in our DFT code, with a search for lower electronic states, 2 runs (84 to 87 atoms): 92 to 147 s each on 16 vCPUs (AMD EPYC).", "optB88-vdW single point on a slab in our DFT code, with a search for lower electronic states, 2 runs (84 to 87 atoms): 29 to 82 s each on 16 vCPUs (AMD EPYC, Intel Xeon).", "RPBE single point on a slab in our DFT code, with a search for lower electronic states, 2 runs (84 to 87 atoms): 26 to 41 s each on 16 vCPUs (AMD EPYC).", "searches for saddles and their ends with a learned potential, and not DFT (87 atoms): 8 s on one shared H100.", "rev-vdW-DF2 force constants of an adsorbate by finite differences in our DFT code (87 atoms): 225 s on 16 vCPUs (AMD EPYC)."]}